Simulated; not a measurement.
{"formula": "CaY7", "space_group": "Fm-3m", "property": "magnetic moments under pressure", "method": {"name": "r²SCAN, from cells of slightly less and more volume with the shape and atoms relaxed, at 0 K", "program": "dft", "known_error": "In our tests of r²SCAN on three strongly magnetic metals, the net moment's fall with pressure was within 12% of the measured one in two of them, but three times too small in YFe₂, and in 29 crystals whose d ln m/d ln V was 1 or more, another meta-GGA found no magnetic order in half, and typically differed by a factor of two in the rest."}, "notes": ["The remaining notes are on the crystal's structure and ground state.", "r²SCAN can give a metal moments that are too large, or that the real one lacks, and can choose the wrong order."], "caution": "The crystal's structure or ground state is in some doubt; see the notes after the results.", "values": {"log_moment_slope_with_log_volume": 0.42, "hydrostatic_bulk_modulus_GPa": 36.3}, "structure": {"cell": {"a": 10.357}, "sites": [["Ca", "4a", 0, 0, 0], ["Y", "4b", 0.5, 0.5, 0.5], ["Y", "24d", 0, 0.25, 0.25]], "relaxed_in": "r²SCAN", "starting_structure": "a calculated one from the Alexandria database"}, "ground_state": {"method": "r²SCAN", "program": "dft", "energy_above_hull_meV_per_atom": 97, "magnetic_order": "antiferromagnetic"}, "notes_on_the_results": {"notes": ["With 2% less and more volume (steps of 0.02 in ln V), and the shape and atoms relaxed, in the same magnetic order, the pressure changes by +0.75 and −0.70 GPa, which is a bulk modulus of 36.3 GPa.", "The integral of the spin density's size, which is 0.83 μB per atom, changes by −0.95% when squeezed and by +0.74% when stretched, so d ln m/d ln V is 0.42.", "The remaining notes are on the crystal's structure and ground state.", "In its magnetic order, a distortion strains the crystal by up to 1.1%, which is averaged out in the structure that is given."]}, "run_times": {"this_property": ["r²SCAN relaxation in a fixed cell, 5 runs (16 atoms, 196 k-points, spin-polarised, 1 step): 24 to 95 s each on 16 vCPUs, summing to 5.1 min."]}}